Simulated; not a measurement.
{"fragment": "RuCp", "formula": "RuC5H5", "abbreviations": {"Cp": "cyclopentadienyl, C5H5"}, "face": "RuAl(110)", "about": "Part of a network of reactions for the thermal atomic layer deposition of RuAl on itself. The slab was cut from the crystal at rev-vdW-DF2's lattice (a = 2.993 Å), and is 6.3 Å thick, with its lowest 50% of atoms held and Al and Ru outermost. In rev-vdW-DF2 its surface energy is 42% above that of the lowest face that was tried, (100), at chemical potentials midway between those of the film's equilibria with its two neighbouring solids. In rev-vdW-DF2's tests of this slab with Cl, CO and an adatom, a finer k-mesh than the energies' moved an energy of adsorption by up to 0.007 eV (0.4%), a wider cell (where the site was the same) by 0.01 eV (0.6%), and more held layers by 0.05 eV (2.7%), where the percentages are of those energies' mean size. The clean slab has no moment in rev-vdW-DF2, but r²SCAN+rVV10 has a magnetic state that is 1 meV an atom lower, which isn't used.", "method": "Plane-wave PAW DFT. rev-vdW-DF2 made the structures and vibrations, from starts that learned potentials proposed, and r²SCAN+rVV10, optB88-vdW and RPBE are single points on those structures. optB88-vdW is close kin to rev-vdW-DF2, so their agreement shows little, and RPBE has no dispersion, so it binds large fragments too weakly. A star marks what is adsorbed. Each fragment is alone in its cell on a clean face, where a film that grows is crowded and rough. Energies are electronic, with no zero-point energy unless they say so. The slab is Al32Ru32, with its lowest 32 atoms held, in a cell of 1.01 nm² by 25 Å, with a dipole correction. Its k-mesh is 2×2 shifted for structures and 3×3 for energies, which are extrapolated from a Gaussian smearing of 0.2 eV. Each energy had a search for lower electronic states. rev-vdW-DF2's also tested for a magnet, and the other methods have spin only where it found one. Free molecules and solids were relaxed in rev-vdW-DF2 too, in cells and meshes of their own, and each method has one cutoff for them and the slab. Atoms count as bonded within 1.22 times the sum of their covalent radii plus 0.1 Å, and hollows of different stacking aren't told apart. Wavenumbers are with the slab held still, so by the reduced mass the stretch of a bond to one of its atoms is too low, by up to about half where that atom is much the lighter.", "search": "The learned potential PET-MAD relaxed 112 starts, which were made by docking it at random sites. It then tried 96 changes to the lowest. Another learned potential relaxed 144 more starts. DFT relaxed 3 of the proposed structures.", "known_errors": ["Against 9 binding energies of H, O and small molecules on Ru, Rh and Ir, derived from measurements, the mean absolute error was 0.33 eV (29% of the mean size) in rev-vdW-DF2, 0.49 (43%) in r²SCAN+rVV10, 0.33 (29%) in optB88-vdW and 0.29 (25%) in RPBE. In rev-vdW-DF2, all of them were too strong. RPBE's error is mostly that of NH₃ and two alkanes, which it binds too weakly or not at all. In rev-vdW-DF2, 7 differences between them of over 0.2 eV (0.61 on average) were 25% off, and 100% had the right sign. So rev-vdW-DF2 missed our pass mark (0.2 eV and 25%, with differences under 50% off and 85% right in sign). Trends between faces are barely tested. No measured case had a halogen, a precursor or a large ligand, or was on Mo or a compound.", "In all 26 whole reactions that were checked against tabulated enthalpies (of metal halides, carbonyls and RuO₄), all four methods put the way from the gaseous precursor to the film too far uphill, by a mean 1.6 to 1.9 eV a molecule (47% to 57% of the mean size). Their spread doesn't show this error, and how it's shared among the steps is unknown.", "A random 75 early fragments were searched again, about three times as hard and from another seed. In rev-vdW-DF2 that found a state over 0.1 eV lower (3% of a mean formation energy) in 6 of them, by at most 0.8 eV. The larger ones among them had had about 50 to 65 starts on PET-MAD, where later ones have 112."], "formation_energy_eV": {"reaction": "Ru(solid) + 5 CH4(g) → Ru(Cp)* + 7.5 H2(g)", "rev-vdW-DF2": 4.9, "r²SCAN+rVV10": 5.46, "optB88-vdW": 4.86, "RPBE": 6.06, "range": "1.20 eV, 23% of their mean size (0.60 eV without RPBE)", "signs": "agree"}, "in_rev-vdW-DF2": {"bonded": "Ru to 2 Al and 2 Ru", "bonds_to_the_slab_Å": {"Ru1–Ru(s)": [2.39, 2.4], "Ru1–Al(s)": [2.7, 2.7]}, "own_bonds_Å": {"Ru1–C2": 2.27, "Ru1–C4": 2.25, "C2–C4": 1.44, "Ru1–C6": 2.28, "C4–C6": 1.43, "Ru1–C8": 2.25, "C6–C8": 1.43, "Ru1–C10": 2.27, "C2–C10": 1.42, "C8–C10": 1.44}, "bader_charge_e": -0.38, "bader_charges_e": {"Ru1": -0.23, "C2": -0.1, "C4": -0.1, "C6": -0.09, "C8": -0.1, "C10": -0.09}, "work_function_eV": {"clean": 4.91, "with_it": 4.21}, "d_band_centre_of_the_bonded_atoms_when_clean_eV": -0.83, "largest_move_of_a_slab_atom_Å": 0.11, "wavenumbers_cm-1": "35 40 54 101 130 159 304 318 337 562 564 786 786 808 809 822 877 878 982 997 1041 1042 1102 1244 1336 1339 1396 1414 3133 3134 3146 3154 3159", "poses_and_their_eV_above_it_on_the_structures_mesh": [["Ru to 2 Al and 2 Ru", 0.0], ["Ru to 2 Al and 2 Ru", 0.45]], "structure_Å": "Ru1 0.00 0.00 1.71; C2 -1.16 -0.29 3.64; H3 -2.21 -0.55 3.64; C4 -0.62 1.04 3.61; H5 -1.21 1.96 3.60; C6 0.80 0.96 3.62; H7 1.49 1.79 3.60; C8 1.15 -0.43 3.60; H9 2.16 -0.83 3.58; C10 -0.07 -1.20 3.64; H11 -0.13 -2.28 3.64; Al(s) -1.77 1.26 0.10; Al(s) 1.77 -1.24 0.10; Ru(s) -0.92 -1.30 -0.07; Ru(s) 0.92 1.31 -0.07"}, "run_times": ["a search for a fragment's poses with the learned potential PET-MAD (75 atoms): 329 s on 16 vCPUs (AMD EPYC).", "relaxations with a learned potential, and not DFT (75 atoms): 16 s on one shared H100.", "rev-vdW-DF2 relaxation of a slab, 4 runs (64 to 75 atoms): 22 to 474 s each on 16 vCPUs (AMD EPYC, Intel Xeon).", "rev-vdW-DF2 single point on a slab, with a search for lower electronic states, 3 runs (64 to 75 atoms): 15 to 615 s each on 16 vCPUs (AMD EPYC, Intel Xeon).", "r²SCAN+rVV10 single point on a slab, with a search for lower electronic states, 2 runs (64 to 75 atoms): 135 to 202 s each on 16 vCPUs (AMD EPYC, Intel Xeon).", "optB88-vdW single point on a slab, with a search for lower electronic states, 2 runs (64 to 75 atoms): 29 to 57 s each on 16 vCPUs (AMD EPYC).", "RPBE single point on a slab, with a search for lower electronic states, 2 runs (64 to 75 atoms): 24 to 72 s each on 16 vCPUs (AMD EPYC, Intel Xeon).", "rev-vdW-DF2 force constants of an adsorbate by finite differences in the DFT code, 2 runs (75 atoms): 610 to 674 s each on 16 vCPUs (Intel Xeon)."]}